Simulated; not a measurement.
{"formula": "CuIn3P2Te2", "space_group": "P-4m2", "property": "surface energy and band edges", "of": {"face": "(1 1 4)", "termination": "CuIn3P2Te2, with CuIn3P2Te2 at 2.14 Å beneath it as cut"}, "method": {"name": "r²SCAN+rVV10 on a slab, with HSE06 for the band edges that are marked so", "program": "dft", "known_error": "In our tests on ten faces, ionisation energies were on average 0.4 eV off in HSE06 and 0.8 in r²SCAN, and up to 1.1 and 1.7 too low (MgO), and seven faces' affinities 0.3 and 0.4 eV off on average, and up to 0.9 and 1.2; the surface energy is untested."}, "notes": ["The cut breaks 3.9 In–P (2.57 Å), 1.9 Cu–Te (2.55 Å) and 1.9 In–Te (2.79 Å) bonds per nm², for the two new faces together.", "The slab is bare and stoichiometric. A learned potential (PET-OMat) chose its cut and starting positions, from which r²SCAN+rVV10 relaxed it, with its middle held. A reconstruction may have been missed.", "The remaining notes are on the crystal's structure and ground state.", "The ground state's two gaps alone don't show whether spin–orbit coupling has inverted the bands.", "r²SCAN+rVV10 puts Cu's and Ag's filled d levels too high, so such a compound's gap is typically 0.6 to 1.1 eV too narrow, and can close.", "With spin–orbit coupling a gap in r²SCAN+rVV10 is usually too narrow, unless the bands are inverted, so it needn't be nearer the real one than the gap without."], "caution": "Some of these results are doubtful; see the notes after them.", "structure": {"cell": {"a": 4.262, "c": 12.137}, "sites": [["Cu", "1a", 0, 0, 0], ["In", "1d", 0, 0, 0.5], ["In", "2f", 0.5, 0.5, 0.2639], ["P", "2g", 0, 0.5, 0.3817], ["Te", "2g", 0, 0.5, 0.8845]], "relaxed_in": "r²SCAN+rVV10", "starting_structure": "a calculated one, made by putting other elements into a structure from the Materials Project or the Crystallography Open Database and relaxing it with the learned potential PET-OMat", "slab": {"atoms": 64, "thickness_A": 17.1, "surface_cell": {"a": 6.03, "b": 17.11, "gamma": 90.0}}}, "values": {"surface_energy_J_per_m2": 0.64, "ionisation_energy_eV": 4.77, "electron_affinity_eV": 4.46, "ionisation_energy_hse06_eV": 5.12, "electron_affinity_hse06_eV": 4.32, "gap_at_face_eV": 0.31, "tensile_surface_stress_averaged_over_directions_N_per_m": 0.4, "outer_atoms_move_out_from_slab_middle_A": {"In": {"least": -0.59, "greatest": -0.45}, "Te": {"least": 0.15, "greatest": 0.44}, "P": 0.14, "Cu": -0.53}}, "ground_state": {"method": "r²SCAN+rVV10", "program": "dft", "energy_above_hull_meV_per_atom": 12, "magnetic_order": "none"}, "notes_on_the_results": {"notes": ["The values leave out spin–orbit coupling, which takes the crystal's gap from 0.31 to 0.19 eV, and can move both band edges. If it inverts the bands, the real face may have states that cross the gap."]}, "run_times": {"this_property": ["The learned potential PET-OMat, first guess at the structure, which DFT may not use (8 atoms): 9 s on 4 vCPUs (AMD EPYC).", "The learned potential PET-OMat, screening and relaxations of candidate slabs, 3 runs (at most 128 atoms): from 33 s (1 face) to 5.0 min (14 faces) on 16 vCPUs (AMD EPYC), summing to 6.1 min.", "r²SCAN+rVV10 relaxation in a fixed cell (16 atoms, 16 k-points, cell with vacuum, 6 steps): 86 s on 4 vCPUs (Intel Xeon Platinum 8375C).", "r²SCAN+rVV10 single point, 2 runs (16 atoms): 15 s (25 k-points, cell with vacuum) and 35 s (75 k-points) on 4 vCPUs (Intel Xeon).", "r²SCAN+rVV10 relaxation in a fixed cell, 3 runs (cell with vacuum): from 27 s (32 atoms, 16 k-points, 4 steps) to 1.7 min (64 atoms, 8 k-points, 6 steps) on 16 vCPUs (AMD EPYC), summing to 2.9 min.", "r²SCAN+rVV10 single point, 7 runs: from 14 s (40 atoms, 3 k-points, cell with vacuum) to 97 s (40 atoms, 65 k-points, cell with vacuum) on 16 vCPUs (AMD EPYC), summing to 4.5 min.", "r²SCAN+rVV10 single point, 3 runs: from 16 s (8 atoms, 168 k-points) to 28 s (8 atoms, 160 k-points) on 4 vCPUs (AMD EPYC), summing to 61 s.", "r²SCAN+rVV10 single point with band energies, 2 runs (cell with vacuum): 27 s (32 atoms, 25 k-points, bands at 10 k-points) and 2.2 min (64 atoms, 10 k-points, bands at 14 k-points) on 16 vCPUs (AMD EPYC).", "r²SCAN+rVV10 single point with band energies (8 atoms, 147 k-points, bands at 1 k-point): 11 s on 4 vCPUs (AMD EPYC).", "HSE06 single point with band energies (8 atoms, 147 k-points, bands at 3 k-points): 29 s on 16 vCPUs (AMD EPYC).", "HSE06 single point (8 atoms, 147 k-points): 72 s on 16 vCPUs (AMD EPYC).", "HSE06 single point, 2 runs (cell with vacuum): 26 s (16 atoms, 9 k-points) and 1.9 min (40 atoms, 3 k-points) on 16 vCPUs (AMD EPYC).", "Together these used 5.6 vCPU-hours.", "These runs were for 3 cuts of its faces together."]}}